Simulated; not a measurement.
{"formula": "RbAu(IO3)4", "space_group": "C2", "property": "Bader charges", "method": {"name": "r²SCAN, with Bader's analysis of the density", "program": "our DFT code", "known_error": "In our tests on over 100 crystals, our DFT code's and VASP's mean charges of an element differed by 0.01 e in the median, and by about 0.3 e at most, in perchlorates, where our DFT code's match a calculation with all the electrons."}, "notes": ["Sites are numbered by element in the order of the structure's list, and are given only where an element's atoms differ by 0.05 e or more.", "A Bader charge is not an oxidation state: in a salt it's usually smaller, and in an alloy it also counts how the atoms share the space.", "Our own script averages the atoms' charges, and gives any maximum of the density on a bond between two like atoms of a non-metal or metalloid to those atoms.", "The values leave out spin–orbit coupling.", "The remaining notes are on the crystal's structure and ground state.", "In our tests on compounds of Rh, Ir, Pd, Pt or Au with oxygen or a halogen, the gap in r²SCAN was typically 30 to 50% narrower than HSE06's, which may itself be too wide."], "structure": {"cell": {"a": 13.637, "b": 5.549, "c": 8.395, "beta": 108.8}, "sites": [["Rb", "2a", 0, 0.0008, 0], ["Au", "2b", 0, 0.1697, 0.5], ["I", "4c", 0.1544, 0.4753, 0.3453], ["I", "4c", 0.1782, 0.4261, 0.833], ["O", "4c", 0.0297, 0.5481, 0.1996], ["O", "4c", 0.1007, 0.1513, 0.7307], ["O", "4c", 0.1185, 0.1665, 0.409], ["O", "4c", 0.15, 0.6371, 0.5292], ["O", "4c", 0.199, 0.3009, 0.04], ["O", "4c", 0.2025, 0.8355, 0.1973]], "relaxed_in": "r²SCAN", "starting_structure": "a measured one from the Crystallography Open Database"}, "values": {"mean_charges_e": {"Rb": 0.9, "Au": 1.27, "I": 2.68, "O": -1.07}, "charges_of_unlike_sites_e": {"O1": -1.11, "O2": -1.0, "O3": -1.0, "O4": -1.1, "O5": -1.12, "O6": -1.11}, "mean_basin_volumes_Å3": {"Rb": 25.2, "Au": 19.1, "I": 17.0, "O": 15.7}}, "ground_state": {"method": "r²SCAN", "program": "our DFT code", "energy_above_hull_meV_per_atom": 0, "magnetic_order": "none"}, "run_times": {"this_property": ["Our DFT code, r²SCAN single point with Bader charges (18 atoms, 135 k-points): 17 s on 16 vCPUs (AMD EPYC)."]}}